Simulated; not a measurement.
{"formula": "SrHgTc2O8", "space_group": "P-3m1", "property": "spin–orbit splittings at the band edges", "method": {"name": "r²SCAN with spin–orbit coupling", "program": "dft", "known_error": "In our tests on 11 semiconductors with no atom heavier than tellurium, r²SCAN's split-off energies were typically 5% under the measured ones (in Carrier and Wei, arXiv:cond-mat/0403409), while its gaps are usually too narrow, and its spin splittings have had only one test against measurement (Sakano et al., arXiv:1205.3005)."}, "notes": ["The bands, and so the gap, were made self-consistent with spin–orbit coupling, with no atom moved.", "The crystal has an inversion, which with time reversal keeps every level twofold, so no band's spins are split.", "The remaining notes are on the crystal's structure and ground state.", "The gap in r²SCAN+rVV10 is typically 20 to 30% too narrow, by our tests."], "caution": "The crystal's structure or ground state is in some doubt; see the notes after the results.", "values": {"r²SCAN_gap_without_the_coupling_eV": 1.93, "r²SCAN_gap_with_the_coupling_eV": 1.93, "valence_top_at": "A", "conduction_bottom_at": "A", "valence_spin_splitting_meV": 0, "valence_spin_splitting_coefficient_α_eV_Å": 0, "conduction_spin_splitting_meV": 0, "conduction_spin_splitting_coefficient_α_eV_Å": 0}, "structure": {"cell": {"a": 6.437, "c": 7.215}, "sites": [["Sr", "1a", 0, 0, 0], ["Hg", "1b", 0, 0, 0.5], ["Tc", "2d", "1/3", "2/3", 0.2623], ["O", "2d", "1/3", "2/3", 0.4967], ["O", "6i", 0.1879, 0.8121, 0.1829]], "relaxed_in": "r²SCAN+rVV10", "starting_structure": "a calculated one from the Alexandria database"}, "ground_state": {"method": "r²SCAN+rVV10", "program": "dft", "energy_above_hull_meV_per_atom": 84, "magnetic_order": "none"}, "notes_on_the_results": {"notes": ["Without the coupling, neither edge is a threefold level that lies clear of the other bands, so no split-off energy is given.", "The remaining notes are on the crystal's structure and ground state.", "The crystal's relaxation began in space group C2/m with 12 atoms in the primitive cell, and ended within 0.03 Å of the higher symmetry of space group P-3m1.", "The crystal's strongest bonds, judged by their lengths, formed layers before its relaxation, and now form a three-dimensional network."]}, "run_times": {"this_property": ["r²SCAN single point, 2 runs (12 atoms): 14 s (36 k-points) and 21 s (144 k-points) on 4 vCPUs (Intel Xeon).", "r²SCAN single point with band energies (12 atoms, 36 k-points, bands at 79 k-points): 12 s on 16 vCPUs (Intel Xeon).", "r²SCAN single point with band energies (12 atoms, 36 k-points, bands at 17 k-points): 7 s on 4 vCPUs (AMD EPYC).", "r²SCAN+SOC single point with band energies (12 atoms, 36 k-points, with a search for the band edges over many further k-points): 9 s on 16 vCPUs (Intel Xeon).", "Together these used 8.4 vCPU-minutes."]}}